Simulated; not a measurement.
{"formula": "Ca4ZnCoSi4O14", "space_group": "P-4", "property": "infrared spectrum", "method": {"name": "r²SCAN+U (U = 2.3 eV on Co), from the harmonic vibrations at Γ and the Born charges, with those charges from Berry phases, and with the electronic permittivity in HSE06", "program": "dft", "known_error": "In our tests of r²SCAN on 200 measured infrared and Raman lines of 41 crystals, half of the frequencies were within 1.6% and nine in ten within 7%, soft ones worst, but no intensity was compared with a measurement; none of those tests was on a magnet."}, "notes": ["In our tests HSE06's electronic permittivity was 5% below the measured one in MnO, and 7 to 25% below PBEsol+U's in four oxides.", "By symmetry, the optical modes are 16A, seen in Raman spectra alone; and 17B + 18E, seen in both Raman and infrared spectra.", "Only a few kinds of bond are examined in naming a mode's motion, so it may also stretch others.", "The lines are at their harmonic, transverse frequencies. Stability away from Γ wasn't calculated. Intensities are areas, averaged over directions and for a mole of the formula as it's written. A relative one has the largest as 100, and is null where symmetry forbids the line. Brackets give the direction of the field that is absorbed. Only the main shares of the kinetic energy are given.", "The remaining notes are on the crystal's structure and ground state.", "In our tests on oxides, the gap in r²SCAN with a U missed measured ones by 0.5 eV on average, and was about as often too wide as too narrow.", "r²SCAN+U can choose the wrong magnetic order, or give one to a crystal that really has none."], "caution": "The crystal's structure or ground state is in some doubt; see the notes after the results.", "structure": {"cell": {"a": 7.821, "c": 4.997}, "sites": [["Ca", "4h", 0.1682, 0.3311, 0.4977], ["Zn", "1a", 0, 0, 0], ["Co", "1c", 0.5, 0.5, 0], ["Si", "4h", 0.1403, 0.6414, 0.9321], ["O", "2g", 0, 0.5, 0.8157], ["O", "4h", 0.0807, 0.8148, 0.7785], ["O", "4h", 0.1424, 0.6419, 0.2517], ["O", "4h", 0.3137, 0.5834, 0.7768]], "relaxed_in": "r²SCAN+U (U = 2.3 eV on Co)", "starting_structure": "a calculated one from the Alexandria database"}, "values": {"infrared_active_lines": 35, "strongest_line_cm-1": 912, "its_intensity_km_per_mol": 2945, "total_intensity_km_per_mol": 14452, "highest_polar_longitudinal_frequency_cm-1": 1091, "lines": [{"frequency_cm-1": 49, "symmetry": "A", "relative_intensity": null, "raman_active": true, "kinetic_energy": "O 48%, Ca 47%"}, {"frequency_cm-1": 66, "symmetry": "E (⊥ c)", "relative_intensity": 0, "raman_active": true, "kinetic_energy": "O 50%, Ca 25%"}, {"frequency_cm-1": 82, "symmetry": "B (∥ c)", "relative_intensity": 0, "raman_active": true, "kinetic_energy": "Ca 79%"}, {"frequency_cm-1": 120, "symmetry": "E (⊥ c)", "relative_intensity": 34, "raman_active": true, "kinetic_energy": "Ca 40%, O 37%"}, {"frequency_cm-1": 127, "symmetry": "A", "relative_intensity": null, "raman_active": true, "kinetic_energy": "Ca 92%"}, {"frequency_cm-1": 131, "symmetry": "B (∥ c)", "relative_intensity": 0, "raman_active": true, "kinetic_energy": "O 35%, Zn 25%, Co 17%"}, {"frequency_cm-1": 137, "symmetry": "E (⊥ c)", "relative_intensity": 0, "raman_active": true, "kinetic_energy": "O 44%, Ca 21%"}, {"frequency_cm-1": 159, "symmetry": "E (⊥ c)", "relative_intensity": 3, "raman_active": true, "kinetic_energy": "O 48%, Ca 36%"}, {"frequency_cm-1": 160, "symmetry": "B (∥ c)", "relative_intensity": 0, "raman_active": true, "kinetic_energy": "O 54%, Zn 24%"}, {"frequency_cm-1": 160, "symmetry": "E (⊥ c)", "relative_intensity": 8, "raman_active": true, "kinetic_energy": "Ca 55%, O 19%"}, {"frequency_cm-1": 172, "symmetry": "B (∥ c)", "relative_intensity": 7, "raman_active": true, "kinetic_energy": "Ca 41%, O 28%, Co 23%"}, {"frequency_cm-1": 195, "symmetry": "A", "relative_intensity": null, "raman_active": true, "kinetic_energy": "O 62%, Si 27%", "motion": "shifts Si₂O₇ groups"}, {"frequency_cm-1": 196, "symmetry": "B (∥ c)", "relative_intensity": 5, "raman_active": true, "kinetic_energy": "Ca 27%, O 26%, Co 22%"}, {"frequency_cm-1": 199, "symmetry": "E (⊥ c)", "relative_intensity": 0, "raman_active": true, "kinetic_energy": "O 59%, Si 15%"}, {"frequency_cm-1": 211, "symmetry": "A", "relative_intensity": null, "raman_active": true, "kinetic_energy": "Ca 46%, O 38%, Si 16%"}, {"frequency_cm-1": 216, "symmetry": "A", "relative_intensity": null, "raman_active": true, "kinetic_energy": "O 44%, Ca 36%, Si 20%"}, {"frequency_cm-1": 246, "symmetry": "A", "relative_intensity": null, "raman_active": true, "kinetic_energy": "O 96%", "motion": "bends Si₂O₇ groups"}, {"frequency_cm-1": 249, "symmetry": "B (∥ c)", "relative_intensity": 0, "raman_active": true, "kinetic_energy": "O 98%", "motion": "bends Si₂O₇ groups"}, {"frequency_cm-1": 258, "symmetry": "E (⊥ c)", "relative_intensity": 11, "raman_active": true, "kinetic_energy": "Ca 48%, O 47%"}, {"frequency_cm-1": 265, "symmetry": "A", "relative_intensity": null, "raman_active": true, "kinetic_energy": "Ca 56%, O 42%"}, {"frequency_cm-1": 266, "symmetry": "B (∥ c)", "relative_intensity": 5, "raman_active": true, "kinetic_energy": "O 67%, Ca 25%", "motion": "bends Si₂O₇ groups"}, {"frequency_cm-1": 271, "symmetry": "E (⊥ c)", "relative_intensity": 17, "raman_active": true, "kinetic_energy": "O 31%, Co 21%, Ca 19%"}, {"frequency_cm-1": 285, "symmetry": "B (∥ c)", "relative_intensity": 22, "raman_active": true, "kinetic_energy": "Ca 51%, O 40%"}, {"frequency_cm-1": 306, "symmetry": "A", "relative_intensity": null, "raman_active": true, "kinetic_energy": "O 93%", "motion": "bends Si₂O₇ groups"}, {"frequency_cm-1": 311, "symmetry": "E (⊥ c)", "relative_intensity": 0, "raman_active": true, "kinetic_energy": "O 66%, Si 18%", "motion": "bends Si₂O₇ groups"}, {"frequency_cm-1": 336, "symmetry": "E (⊥ c)", "relative_intensity": 6, "raman_active": true, "kinetic_energy": "O 75%", "motion": "bends Si₂O₇ groups"}, {"frequency_cm-1": 369, "symmetry": "B (∥ c)", "relative_intensity": 6, "raman_active": true, "kinetic_energy": "O 60%, Ca 23%, Si 17%", "motion": "bends Si₂O₇ groups"}, {"frequency_cm-1": 428, "symmetry": "B (∥ c)", "relative_intensity": 0, "raman_active": true, "kinetic_energy": "O 77%, Si 22%", "motion": "bends Si₂O₇ groups"}, {"frequency_cm-1": 447, "symmetry": "A", "relative_intensity": null, "raman_active": true, "kinetic_energy": "O 63%, Si 33%", "motion": "bends Si₂O₇ groups"}, {"frequency_cm-1": 452, "symmetry": "E (⊥ c)", "relative_intensity": 76, "raman_active": true, "kinetic_energy": "O 72%, Si 25%", "motion": "bends Si₂O₇ groups"}, {"frequency_cm-1": 470, "symmetry": "B (∥ c)", "relative_intensity": 0, "raman_active": true, "kinetic_energy": "O 79%", "motion": "bends Si₂O₇ groups"}, {"frequency_cm-1": 473, "symmetry": "A", "relative_intensity": null, "raman_active": true, "kinetic_energy": "O 94%", "motion": "bends Si₂O₇ groups"}, {"frequency_cm-1": 478, "symmetry": "B (∥ c)", "relative_intensity": 0, "raman_active": true, "kinetic_energy": "O 80%", "motion": "bends Si₂O₇ groups"}, {"frequency_cm-1": 484, "symmetry": "E (⊥ c)", "relative_intensity": 0, "raman_active": true, "kinetic_energy": "O 76%, Si 17%", "motion": "bends Si₂O₇ groups"}, {"frequency_cm-1": 502, "symmetry": "A", "relative_intensity": null, "raman_active": true, "kinetic_energy": "O 97%", "motion": "bends Si₂O₇ groups"}, {"frequency_cm-1": 534, "symmetry": "E (⊥ c)", "relative_intensity": 0, "raman_active": true, "kinetic_energy": "O 75%, Si 19%", "motion": "bends Si₂O₇ groups"}, {"frequency_cm-1": 594, "symmetry": "E (⊥ c)", "relative_intensity": 0, "raman_active": true, "kinetic_energy": "O 80%", "motion": "bends Si₂O₇ groups"}, {"frequency_cm-1": 612, "symmetry": "B (∥ c)", "relative_intensity": 24, "raman_active": true, "kinetic_energy": "O 79%, Si 17%", "motion": "bends Si₂O₇ groups"}, {"frequency_cm-1": 613, "symmetry": "A", "relative_intensity": null, "raman_active": true, "kinetic_energy": "O 73%, Si 27%", "motion": "bends Si₂O₇ groups"}, {"frequency_cm-1": 657, "symmetry": "A", "relative_intensity": null, "raman_active": true, "kinetic_energy": "O 50%, Si 49%", "motion": "stretches Si–O symmetrically"}, {"frequency_cm-1": 672, "symmetry": "B (∥ c)", "relative_intensity": 1, "raman_active": true, "kinetic_energy": "Si 52%, O 47%", "motion": "stretches Si–O symmetrically"}, {"frequency_cm-1": 841, "symmetry": "E (⊥ c)", "relative_intensity": 38, "raman_active": true, "kinetic_energy": "O 88%", "motion": "stretches Si–O symmetrically"}, {"frequency_cm-1": 907, "symmetry": "B (∥ c)", "relative_intensity": 7, "raman_active": true, "kinetic_energy": "O 75%, Si 24%", "motion": "stretches Si–O symmetrically"}, {"frequency_cm-1": 908, "symmetry": "A", "relative_intensity": null, "raman_active": true, "kinetic_energy": "O 79%, Si 21%", "motion": "stretches Si–O symmetrically"}, {"frequency_cm-1": 912, "symmetry": "E (⊥ c)", "relative_intensity": 100, "raman_active": true, "kinetic_energy": "O 57%, Si 43%", "motion": "stretches Si–O antisymmetrically"}, {"frequency_cm-1": 913, "symmetry": "B (∥ c)", "relative_intensity": 0, "raman_active": true, "kinetic_energy": "O 61%, Si 38%", "motion": "stretches Si–O antisymmetrically"}, {"frequency_cm-1": 980, "symmetry": "E (⊥ c)", "relative_intensity": 26, "raman_active": true, "kinetic_energy": "O 68%, Si 32%", "motion": "stretches Si–O antisymmetrically"}, {"frequency_cm-1": 991, "symmetry": "A", "relative_intensity": null, "raman_active": true, "kinetic_energy": "O 59%, Si 40%", "motion": "stretches Si–O antisymmetrically"}, {"frequency_cm-1": 1014, "symmetry": "A", "relative_intensity": null, "raman_active": true, "kinetic_energy": "O 55%, Si 45%", "motion": "stretches Si–O antisymmetrically"}, {"frequency_cm-1": 1016, "symmetry": "B (∥ c)", "relative_intensity": 76, "raman_active": true, "kinetic_energy": "O 53%, Si 47%", "motion": "stretches Si–O antisymmetrically"}, {"frequency_cm-1": 1026, "symmetry": "E (⊥ c)", "relative_intensity": 12, "raman_active": true, "kinetic_energy": "O 73%, Si 27%", "motion": "stretches Si–O antisymmetrically"}]}, "ground_state": {"method": "r²SCAN+U", "program": "dft", "energy_above_hull_meV_per_atom": 11, "magnetic_order": "ferromagnetic", "kind_of_order_is_decided_in_this_method": false}, "notes_on_the_results": {"notes": ["The Born charges, as means over directions and each element's atoms, are 2.44 for Ca, 2.01 for Zn, 2.04 for Co, 2.89 for Si and −1.81 for O. A line's dipole needn't follow from the mean Born charges, since their principal values run from −2.89 to −1.39 for O.", "The remaining notes are on the crystal's structure and ground state.", "The magnetic order is undecided, since the lowest states are too close to rank with confidence."]}, "run_times": {"this_property": ["r²SCAN+U finite-difference Γ-point phonons with their ground state (24 atoms, 45 k-points, spin-polarised): 11 min on 16 vCPUs (Intel Xeon).", "r²SCAN+U single point with Berry-phase polarisation (24 atoms, 45 k-points, spin-polarised): 22 s on 4 vCPUs (Intel Xeon).", "r²SCAN+U single point with Berry-phase polarisation, 37 runs (24 atoms, 45 k-points, spin-polarised): 12 to 55 s each on 16 vCPUs, summing to 16 min.", "HSE06 single point (24 atoms, 8 k-points, spin-polarised): 2.6 min on 16 vCPUs (Intel Xeon).", "HSE06 DFPT permittivity and Born charges with their ground state (24 atoms, 8 k-points, further k-points of its own for the field's response, spin-polarised): 8.8 min on 16 vCPUs (Intel Xeon).", "Together these used 10 vCPU-hours."]}}